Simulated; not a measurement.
{"formula": "C20H24Cl4N2O4Pd", "space_group": "P-1", "property": "spin–orbit splittings at the band edges", "method": {"name": "r²SCAN with spin–orbit coupling", "program": "dft", "known_error": "In our tests on 11 semiconductors with no atom heavier than tellurium, r²SCAN's split-off energies were typically 5% under the measured ones (in Carrier and Wei, arXiv:cond-mat/0403409), while its gaps are usually too narrow, and its spin splittings have had only one test against measurement (Sakano et al., arXiv:1205.3005)."}, "notes": ["The bands, and so the gap, were made self-consistent with spin–orbit coupling, with no atom moved.", "The crystal has an inversion, which with time reversal keeps every level twofold, so no band's spins are split.", "Coordinates of k are in the reciprocal axes of the conventional cell.", "The remaining notes are on the crystal's structure and ground state.", "In a crystal of molecules, the gap in r²SCAN+rVV10 was typically 35 to 45% narrower than by G₀W₀ in our tests."], "structure": {"cell": {"a": 6.838, "b": 8.02, "c": 10.035, "alpha": 88.25, "beta": 89.46, "gamma": 92.13}, "sites": [["N", "2i", 0.3045, 0.3638, 0.6201], ["H", "2i", 0.1482, 0.3618, 0.8921], ["H", "2i", 0.148, 0.8013, 0.5142], ["H", "2i", 0.1808, 0.7203, 0.7531], ["H", "2i", 0.1607, 0.7169, 0.2735], ["H", "2i", 0.2233, 0.4992, 0.1126], ["H", "2i", 0.3225, 0.5281, 0.9145], ["H", "2i", 0.3564, 0.2491, 0.6484], ["H", "2i", 0.325, 0.2186, 0.1873], ["H", "2i", 0.3994, 0.3266, 0.8697], ["H", "2i", 0.3612, 0.0177, 0.7736], ["H", "2i", 0.4202, 0.0535, 0.3736], ["H", "2i", 0.4328, 0.916, 0.1838], ["Pd", "1a", 0, 0, 0], ["C", "2i", 0.1906, 0.6764, 0.5438], ["C", "2i", 0.2096, 0.6327, 0.6759], ["C", "2i", 0.2058, 0.5947, 0.307], ["C", "2i", 0.2258, 0.5597, 0.4443], ["C", "2i", 0.2684, 0.4723, 0.7142], ["C", "2i", 0.2879, 0.419, 0.856], ["C", "2i", 0.2408, 0.4719, 0.2179], ["C", "2i", 0.2834, 0.399, 0.4867], ["C", "2i", 0.2986, 0.313, 0.2597], ["C", "2i", 0.3209, 0.2744, 0.3941], ["O", "2i", 0.3765, 0.1282, 0.4451], ["O", "2i", 0.485, 0.0658, 0.7381], ["Cl", "2i", 0.0264, 0.0217, 0.7696], ["Cl", "2i", 0.2788, 0.845, 1.0039]], "relaxed_in": "r²SCAN+rVV10", "starting_structure": "a measured one from the Crystallography Open Database"}, "values": {"r²SCAN_gap_without_the_coupling_eV": 2.07, "r²SCAN_gap_with_the_coupling_eV": 2.04, "valence_top_at": "zone-boundary point k = (0.5, 0, 0)", "conduction_bottom_at": "zone-boundary point k = (0, 0.5, 0)", "valence_spin_splitting_meV": 0, "valence_spin_splitting_coefficient_α_eV_Å": 0, "conduction_spin_splitting_meV": 0, "conduction_spin_splitting_coefficient_α_eV_Å": 0}, "ground_state": {"method": "r²SCAN+rVV10", "program": "dft", "energy_above_hull_meV_per_atom": 141, "magnetic_order": "none"}, "notes_on_the_results": {"notes": ["Without the coupling, neither edge is a threefold level that lies clear of the other bands, so no split-off energy is given.", "The remaining notes are on the crystal's structure and ground state.", "Its volume ends 6% smaller than in the measured structure from which it began. The calculation leaves out thermal and zero-point expansion."]}, "run_times": {"this_property": ["r²SCAN single point, 2 runs (55 atoms): 15 s (72 k-points) and 27 s (24 k-points) on 16 vCPUs.", "r²SCAN single point with band energies, 2 runs (55 atoms, 24 k-points): 22 s (bands at 45 k-points) and 24 s (bands at 95 k-points) on 16 vCPUs (AMD EPYC).", "r²SCAN+SOC single point with band energies (55 atoms, 24 k-points, with a search for the band edges over many further k-points): 28 s on 16 vCPUs (AMD EPYC).", "Together these used 31 vCPU-minutes."]}}